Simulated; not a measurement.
{"material": "amorphous Zr₀.₆Tm₀.₄O₁.₈ on InP", "family": "amorphous insulators on silicon, germanium and other cubic channels", "design": {"channel": "InP", "host": "Zr", "guest": "Tm", "share": 0.4, "nitrogen": 0}, "what": "one periodic stack of amorphous Zr₀.₆Tm₀.₄O₁.₈ and InP(001), with two interfaces", "formula": "In48Tm20Zr30O102P40", "method": "A stack is periodic, with two abrupt interfaces on InP(001), and has no native oxide, interlayer, hydrogen or fixed charge. Both of the channel's faces end in In. The insulator has just enough extra anions to take the electrons of the faces' cut bonds. The insulator was melted and quenched between the faces by the learned potential PET-MAD, with every mass set to 25 u, under restraints that keep the channel whole, its back bonds free of anions, the anions apart and the film unpolarised. Then r²SCAN relaxed it for up to about eight steps at one k-point, with the channel's inner planes held, and lined up the two sides by the potentials at their atoms. The insulator's edges are medians over 6 cells of the glass alone, which PET-MAD quenched and r²SCAN relaxed. They are from PBE0 with 1/ε∞ of exact exchange, in one snapshot of PET-MAD's zero-point and 300 K vibrations. The channel's edges are HSE06's at r²SCAN's lattice, with the valence edge raised as spin–orbit coupling raises r²SCAN's. The code is our DFT code, but for the channel's lattice and spin–orbit shift and the glass's ε∞, which are VASP's.", "check_against_measurements": {"summary": "This method failed its check, against internal photoemission from one group on 12 channels and photoemission from seven groups on silicon. Between channels, a change in the insulator's conduction edge over the channel's valence edge was 0.68 eV off (root mean square), where 0.5 was allowed and predicting no change gives 0.70. A change of insulator was 0.69 eV off for electrons, against 0.64, and 0.87 for holes, against 0.92. Without silica, both were about twice as far off as predicting no change. Against internal photoemission, the conduction edges of insulators other than silica lay 0.5 eV too low on silicon, on average, and 0.5 eV too high on germanium. Barriers for holes were 0.7 eV too high on average, and Al₂O₃'s and HfO₂'s on silicon 0.9 to 2.3 eV too high. Nine of the alloy channels weren't compared, SiGe among them. The channel's gap, which the barrier for electrons subtracts, is unchecked, as are the density, the permittivity and the bonds.", "properties": {}}, "known_limit": "Where our DFT code holds a lanthanide's 4f shell in the core, it uses pslibrary's PAW files with an added f projector. That projector was set by agreement with VASP, so a repeat in VASP isn't wholly independent.", "caveats": ["The potential feels no long-range field, and it sets where the ions near the interface end up, and so the interface's dipole. Melting eight pairs again in r²SCAN moved their mean barriers by up to 0.7 eV, and the standard errors leave that out.", "A stack has a gap if r²SCAN gives it over 0.3 eV at its one k-point. The others are averaged in, and the mean is unsound if they are the majority.", "The learned potential treated Tm as Lu. DFT has Tm with its 4f shell in the core, so the edges leave out any 4f levels.", "By our own rule, a cell is partly crystallised if its cations' strongest Bragg peak is over half a perfect crystal's. Glassy ones have 0.15 to 0.4 of it, and some lie between.", "The hybrid's gaps of these glasses can miss those of real films by about 2 eV either way. Silica's is 9.9 eV against a measured 8.9 (Afanas'ev and Stesmans, 2000)."], "this_stack": {"electron_barrier_ev": 2.493, "hole_barrier_ev": 2.111, "r2scan_gap_at_one_k_point_ev": 1.82}, "mean_of_all_stacks": {"electron_barrier_ev": 2.304, "hole_barrier_ev": 2.303, "percent_with_a_gap": 100.0}, "partly_crystallised": false, "strongest_bragg_peak_of_the_cations": 0.242, "mean_atom_of_the_channel_faces": {"bonds_to_insulator_anions": 2.5, "bonds_to_insulator_cations": 0.188, "bonds_along_the_face": 0.0, "share_with_under_four_bonds": 0.0}, "largest_force_left_ev_angstrom": 0.171, "quench_ps": 14.1, "structure_from_learned_potential": {"lattice_angstrom": [[11.81, 0.0, 0.0], [0.0, 11.81, 0.0], [0.0, 0.0, 32.134]], "sites_fractional": [["In", 0.0196, 0.0268, 0.4644], ["In", 0.2758, 0.2332, 0.4753], ["In", 0.0534, 0.5428, 0.4612], ["In", 0.2842, 0.7816, 0.4552], ["In", 0.5065, 0.9889, 0.4597], ["In", 0.719, 0.2206, 0.4661], ["In", 0.4769, 0.4983, 0.4502], ["In", 0.7485, 0.7391, 0.4487], ["P", 0.1375, 0.3712, 0.4227], ["P", 0.3796, 0.122, 0.4174], ["P", 0.1324, 0.8927, 0.4139], ["P", 0.3682, 0.6341, 0.4064], ["P", 0.6266, 0.3702, 0.4172], ["P", 0.875, 0.1315, 0.4196], ["P", 0.6332, 0.8831, 0.4098], ["P", 0.8941, 0.6234, 0.413], ["In", 0.004, 0.2597, 0.3716], ["In", 0.2558, 0.0073, 0.3668], ["In", 0.011, 0.7603, 0.3679], ["In", 0.2434, 0.4946, 0.3677], ["In", 0.5007, 0.2489, 0.3691], ["In", 0.7596, 0.0098, 0.3669], ["In", 0.5054, 0.7539, 0.3659], ["In", 0.7528, 0.4986, 0.3694], ["P", 0.125, 0.125, 0.3216], ["P", 0.375, 0.375, 0.3216], ["P", 0.125, 0.625, 0.3216], ["P", 0.375, 0.875, 0.3216], ["P", 0.625, 0.125, 0.3216], ["P", 0.875, 0.375, 0.3216], ["P", 0.625, 0.625, 0.3216], ["P", 0.875, 0.875, 0.3216], ["In", 0.0, 0.0, 0.2756], ["In", 0.25, 0.25, 0.2756], ["In", 0.0, 0.5, 0.2756], ["In", 0.25, 0.75, 0.2756], ["In", 0.5, 0.0, 0.2756], ["In", 0.75, 0.25, 0.2756], ["In", 0.5, 0.5, 0.2756], ["In", 0.75, 0.75, 0.2756], ["P", 0.125, 0.375, 0.2297], ["P", 0.375, 0.125, 0.2297], ["P", 0.125, 0.875, 0.2297], ["P", 0.375, 0.625, 0.2297], ["P", 0.625, 0.375, 0.2297], ["P", 0.875, 0.125, 0.2297], ["P", 0.625, 0.875, 0.2297], ["P", 0.875, 0.625, 0.2297], ["In", 0.0, 0.25, 0.1838], ["In", 0.25, 0.0, 0.1838], ["In", 0.0, 0.75, 0.1838], ["In", 0.25, 0.5, 0.1838], ["In", 0.5, 0.25, 0.1838], ["In", 0.75, 0.0, 0.1838], ["In", 0.5, 0.75, 0.1838], ["In", 0.75, 0.5, 0.1838], ["P", 0.125, 0.125, 0.1378], ["P", 0.375, 0.375, 0.1378], ["P", 0.125, 0.625, 0.1378], ["P", 0.375, 0.875, 0.1378], ["P", 0.625, 0.125, 0.1378], ["P", 0.875, 0.375, 0.1378], ["P", 0.625, 0.625, 0.1378], ["P", 0.875, 0.875, 0.1378], ["In", 0.9973, 0.0039, 0.094], ["In", 0.2501, 0.2563, 0.0886], ["In", 0.0101, 0.4905, 0.0921], ["In", 0.2536, 0.7481, 0.0926], ["In", 0.4942, 0.007, 0.09], ["In", 0.7447, 0.2563, 0.0921], ["In", 0.5049, 0.4975, 0.0901], ["In", 0.7447, 0.7528, 0.0939], ["P", 0.1292, 0.3776, 0.0375], ["P", 0.3825, 0.1424, 0.0392], ["P", 0.1276, 0.8827, 0.051], ["P", 0.3796, 0.6258, 0.0459], ["P", 0.6412, 0.3867, 0.0409], ["P", 0.8751, 0.1318, 0.0491], ["P", 0.6197, 0.8731, 0.0457], ["P", 0.8753, 0.6213, 0.0546], ["In", 0.9894, 0.2424, 0.9944], ["In", 0.2345, 0.0192, 0.0034], ["In", 0.9927, 0.7548, 0.0123], ["In", 0.2417, 0.5318, 0.9921], ["In", 0.5329, 0.2563, 0.9924], ["In", 0.7497, 0.0031, 0.0061], ["In", 0.4824, 0.7667, 0.9961], ["In", 0.7943, 0.5055, 0.9945], ["Tm", 0.546, 0.417, 0.6337], ["Zr", 0.0848, 0.5194, 0.699], ["Zr", 0.8971, 0.1955, 0.5699], ["Tm", 0.8593, 0.6236, 0.8488], ["O", 0.5585, 0.3703, 0.8534], ["Zr", 0.1084, 0.0127, 0.5517], ["O", 0.6686, 0.5824, 0.547], ["Zr", 0.1643, 0.6794, 0.7874], ["Zr", 0.2572, 0.212, 0.5931], ["Tm", 0.5804, 0.304, 0.7299], ["Zr", 0.3784, 0.1342, 0.7653], ["O", 0.0051, 0.5095, 0.6443], ["O", 0.3826, 0.3076, 0.6235], ["O", 0.8973, 0.6512, 0.9624], ["O", 0.9242, 0.8853, 0.7506], ["O", 0.3784, 0.2258, 0.8184], ["O", 0.7315, 0.1255, 0.596], ["O", 0.8932, 0.7276, 0.6723], ["Tm", 0.8656, 0.375, 0.7489], ["Zr", 0.0821, 0.7452, 0.5327], ["O", 0.9179, 0.3621, 0.5593], ["O", 0.946, 0.775, 0.5759], ["O", 0.229, 0.4599, 0.6655], ["Zr", 0.4355, 0.2579, 0.8773], ["O", 0.7231, 0.7233, 0.879], ["O", 0.9472, 0.0896, 0.5283], ["Zr", 0.7901, 0.7199, 0.5662], ["Tm", 0.2862, 0.8088, 0.6779], ["O", 0.3364, 0.4075, 0.8684], ["O", 0.4579, 0.4269, 0.6954], ["Tm", 0.6841, 0.2664, 0.8245], ["Tm", 0.826, 0.0311, 0.7392], ["Zr", 0.6135, 0.0134, 0.8053], ["O", 0.1235, 0.8952, 0.9289], ["Zr", 0.1047, 0.24, 0.7697], ["O", 0.4333, 0.1991, 0.7123], ["O", 0.7443, 0.2683, 0.5295], ["Zr", 0.3913, 0.4229, 0.5476], ["O", 0.2645, 0.3064, 0.7471], ["Zr", 0.7591, 0.2013, 0.6579], ["O", 0.9917, 0.0897, 0.7106], ["O", 0.3749, 0.7798, 0.8929], ["O", 0.6951, 0.3936, 0.7759], ["Tm", 0.3288, 0.5852, 0.8854], ["O", 0.518, 0.0204, 0.5862], ["O", 0.5726, 0.8905, 0.8447], ["Tm", 0.3102, 0.415, 0.7999], ["Zr", 0.747, 0.4278, 0.5629], ["O", 0.9188, 0.396, 0.9658], ["O", 0.4225, 0.8522, 0.4935], ["O", 0.5316, 0.846, 0.6731], ["O", 0.6705, 0.9177, 0.7572], ["O", 0.779, 0.2417, 0.7188], ["O", 0.5966, 0.1114, 0.494], ["O", 0.7554, 0.4634, 0.8659], ["Tm", 0.939, 0.1401, 0.84], ["O", 0.8025, 0.2215, 0.8721], ["O", 0.0905, 0.0955, 0.9746], ["O", 0.7744, 0.0845, 0.8049], ["Zr", 0.5463, 0.768, 0.8847], ["O", 0.587, 0.1421, 0.8711], ["O", 0.2622, 0.5856, 0.8247], ["O", 0.7451, 0.384, 0.6215], ["O", 0.5161, 0.771, 0.5689], ["O", 0.9947, 0.5851, 0.5201], ["O", 0.3482, 0.6343, 0.9524], ["Zr", 0.1764, 0.332, 0.8868], ["Tm", 0.032, 0.79, 0.6377], ["O", 0.6316, 0.5813, 0.6481], ["Zr", 0.8756, 0.3592, 0.9041], ["O", 0.6056, 0.2674, 0.6649], ["O", 0.9808, 0.9922, 0.8765], ["O", 0.6881, 0.5694, 0.9478], ["O", 0.0143, 0.6859, 0.8191], ["O", 0.8922, 0.8812, 0.9791], ["Tm", 0.3788, 0.8992, 0.5664], ["O", 0.9658, 0.5022, 0.8853], ["O", 0.2682, 0.048, 0.5832], ["O", 0.1394, 0.9201, 0.6817], ["O", 0.1317, 0.6769, 0.977], ["O", 0.0901, 0.1841, 0.5813], ["O", 0.2056, 0.861, 0.5476], ["Zr", 0.5229, 0.836, 0.7372], ["O", 0.3983, 0.6421, 0.6702], ["O", 0.4414, 0.5655, 0.514], ["O", 0.6354, 0.1181, 0.9729], ["O", 0.4931, 0.3374, 0.9348], ["O", 0.3451, 0.8824, 0.9801], ["O", 0.7243, 0.7793, 0.512], ["Tm", 0.6184, 0.5421, 0.8044], ["O", 0.4718, 0.4668, 0.7743], ["O", 0.1752, 0.477, 0.9269], ["O", 0.1631, 0.6942, 0.8924], ["O", 0.2315, 0.4485, 0.5749], ["Tm", 0.8887, 0.7079, 0.743], ["O", 0.1687, 0.6802, 0.6655], ["O", 0.1354, 0.6565, 0.5867], ["O", 0.0485, 0.3672, 0.7283], ["O", 0.5528, 0.6745, 0.7553], ["Zr", 0.5225, 0.7016, 0.6277], ["O", 0.9372, 0.7465, 0.8958], ["Zr", 0.9754, 0.9985, 0.9385], ["O", 0.3515, 0.2448, 0.5412], ["O", 0.8497, 0.5652, 0.587], ["O", 0.9249, 0.1891, 0.6347], ["Tm", 0.8245, 0.5647, 0.6547], ["O", 0.3578, 0.7701, 0.7372], ["O", 0.772, 0.9608, 0.9219], ["Zr", 0.7839, 0.7681, 0.9336], ["Zr", 0.557, 0.6869, 0.5162], ["Tm", 0.6449, 0.9591, 0.6279], ["Tm", 0.0672, 0.8361, 0.8603], ["O", 0.345, 0.7812, 0.6163], ["Tm", 0.0946, 0.9583, 0.7501], ["Zr", 0.3187, 0.3133, 0.6849], ["O", 0.1638, 0.8455, 0.8002], ["O", 0.7783, 0.6288, 0.791], ["Zr", 0.0401, 0.61, 0.9244], ["O", 0.8834, 0.5282, 0.7154], ["O", 0.2533, 0.549, 0.7466], ["Zr", 0.4132, 0.5823, 0.7295], ["O", 0.1666, 0.6742, 0.4826], ["O", 0.7013, 0.7939, 0.611], ["O", 0.283, 0.2155, 0.9039], ["O", 0.222, 0.0936, 0.7517], ["O", 0.5992, 0.7915, 0.9448], ["O", 0.1586, 0.3215, 0.8226], ["Zr", 0.2682, 0.5866, 0.6214], ["O", 0.431, 0.5479, 0.5992], ["O", 0.7162, 0.3258, 0.9319], ["Zr", 0.7173, 0.1247, 0.9175], ["O", 0.0238, 0.8936, 0.5082], ["O", 0.9401, 0.2832, 0.7966], ["O", 0.5222, 0.5985, 0.8693], ["O", 0.061, 0.6576, 0.7376], ["O", 0.5744, 0.1761, 0.7801], ["O", 0.0177, 0.2646, 0.8901], ["O", 0.3689, 0.3854, 0.4836], ["O", 0.7361, 0.04, 0.6776], ["O", 0.46, 0.9777, 0.7702], ["Zr", 0.6192, 0.452, 0.9087], ["Tm", 0.0311, 0.4957, 0.5777], ["Zr", 0.2552, 0.7883, 0.9394], ["O", 0.6027, 0.6397, 0.4578], ["Zr", 0.0638, 0.0897, 0.6549], ["O", 0.1635, 0.1023, 0.4964], ["O", 0.0363, 0.9699, 0.6101], ["O", 0.2047, 0.1942, 0.6577], ["Tm", 0.5844, 0.1728, 0.5572], ["O", 0.8816, 0.1467, 0.947], ["O", 0.0441, 0.0872, 0.7929], ["O", 0.5596, 0.3644, 0.5659]]}, "structure_after_r2scan": {"lattice_angstrom": [[11.81, 0.0, 0.0], [0.0, 11.81, 0.0], [0.0, 0.0, 32.134]], "sites_fractional": [["In", 0.0131, 0.0136, 0.466], ["In", 0.2708, 0.2165, 0.475], ["In", 0.0376, 0.5369, 0.4611], ["In", 0.2742, 0.774, 0.4536], ["In", 0.4942, 0.9813, 0.4574], ["In", 0.7119, 0.205, 0.4658], ["In", 0.4688, 0.4856, 0.4487], ["In", 0.7402, 0.7349, 0.4448], ["P", 0.1289, 0.3654, 0.4236], ["P", 0.3744, 0.1185, 0.415], ["P", 0.1266, 0.8876, 0.4133], ["P", 0.3617, 0.6263, 0.4062], ["P", 0.6252, 0.3629, 0.4181], ["P", 0.8718, 0.1233, 0.42], ["P", 0.627, 0.8816, 0.4081], ["P", 0.8879, 0.6193, 0.4111], ["In", 0.9994, 0.2552, 0.3721], ["In", 0.2507, 0.0024, 0.3663], ["In", 0.007, 0.7562, 0.3674], ["In", 0.2354, 0.488, 0.3682], ["In", 0.499, 0.2467, 0.3688], ["In", 0.7572, 0.0072, 0.3666], ["In", 0.5002, 0.7474, 0.3665], ["In", 0.7477, 0.4935, 0.3691], ["P", 0.125, 0.125, 0.3216], ["P", 0.375, 0.375, 0.3216], ["P", 0.125, 0.625, 0.3216], ["P", 0.375, 0.875, 0.3216], ["P", 0.625, 0.125, 0.3216], ["P", 0.875, 0.375, 0.3216], ["P", 0.625, 0.625, 0.3216], ["P", 0.875, 0.875, 0.3216], ["In", 0.0, 0.0, 0.2756], ["In", 0.25, 0.25, 0.2756], ["In", 0.0, 0.5, 0.2756], ["In", 0.25, 0.75, 0.2756], ["In", 0.5, 0.0, 0.2756], ["In", 0.75, 0.25, 0.2756], ["In", 0.5, 0.5, 0.2756], ["In", 0.75, 0.75, 0.2756], ["P", 0.125, 0.375, 0.2297], ["P", 0.375, 0.125, 0.2297], ["P", 0.125, 0.875, 0.2297], ["P", 0.375, 0.625, 0.2297], ["P", 0.625, 0.375, 0.2297], ["P", 0.875, 0.125, 0.2297], ["P", 0.625, 0.875, 0.2297], ["P", 0.875, 0.625, 0.2297], ["In", 0.0, 0.25, 0.1838], ["In", 0.25, 0.0, 0.1838], ["In", 0.0, 0.75, 0.1838], ["In", 0.25, 0.5, 0.1838], ["In", 0.5, 0.25, 0.1838], ["In", 0.75, 0.0, 0.1838], ["In", 0.5, 0.75, 0.1838], ["In", 0.75, 0.5, 0.1838], ["P", 0.125, 0.125, 0.1378], ["P", 0.375, 0.375, 0.1378], ["P", 0.125, 0.625, 0.1378], ["P", 0.375, 0.875, 0.1378], ["P", 0.625, 0.125, 0.1378], ["P", 0.875, 0.375, 0.1378], ["P", 0.625, 0.625, 0.1378], ["P", 0.875, 0.875, 0.1378], ["In", 0.9962, 0.0031, 0.0931], ["In", 0.2477, 0.2554, 0.0886], ["In", 0.0096, 0.4898, 0.0918], ["In", 0.2535, 0.7471, 0.0922], ["In", 0.4939, 0.0066, 0.0896], ["In", 0.7467, 0.2516, 0.0911], ["In", 0.5038, 0.499, 0.0906], ["In", 0.7447, 0.7526, 0.0937], ["P", 0.1227, 0.3706, 0.0369], ["P", 0.3738, 0.1366, 0.0388], ["P", 0.1236, 0.8767, 0.0504], ["P", 0.3742, 0.6199, 0.0451], ["P", 0.6358, 0.3837, 0.0416], ["P", 0.8649, 0.117, 0.0465], ["P", 0.6132, 0.8673, 0.0455], ["P", 0.8698, 0.6161, 0.0544], ["In", 0.983, 0.2294, 0.994], ["In", 0.2278, 0.0102, 0.0015], ["In", 0.992, 0.7436, 0.0115], ["In", 0.2371, 0.5212, 0.9914], ["In", 0.5181, 0.2579, 0.9942], ["In", 0.7349, 0.9902, 0.0009], ["In", 0.4744, 0.7611, 0.9962], ["In", 0.7914, 0.4887, 0.9956], ["Tm", 0.5385, 0.3971, 0.6337], ["Zr", 0.0685, 0.5016, 0.698], ["Zr", 0.8903, 0.175, 0.5689], ["Tm", 0.8489, 0.6014, 0.8482], ["O", 0.5473, 0.3664, 0.8545], ["Zr", 0.108, 0.9969, 0.5528], ["O", 0.683, 0.5575, 0.5385], ["Zr", 0.1486, 0.6624, 0.7855], ["Zr", 0.2533, 0.2074, 0.5909], ["Tm", 0.5709, 0.2804, 0.7292], ["Zr", 0.3693, 0.1153, 0.7681], ["O", 0.995, 0.4957, 0.6423], ["O", 0.3806, 0.2874, 0.6251], ["O", 0.8958, 0.6213, 0.9625], ["O", 0.9192, 0.8708, 0.746], ["O", 0.3748, 0.2158, 0.8188], ["O", 0.7294, 0.1097, 0.5959], ["O", 0.8699, 0.7154, 0.6741], ["Tm", 0.8484, 0.3693, 0.752], ["Zr", 0.0906, 0.7276, 0.5343], ["O", 0.9105, 0.3417, 0.5571], ["O", 0.9631, 0.7408, 0.5807], ["O", 0.2128, 0.4325, 0.6657], ["Zr", 0.4218, 0.2518, 0.8789], ["O", 0.7143, 0.7076, 0.8792], ["O", 0.9425, 0.0696, 0.5273], ["Zr", 0.8083, 0.6948, 0.5595], ["Tm", 0.2726, 0.7875, 0.6748], ["O", 0.3194, 0.3955, 0.8666], ["O", 0.4491, 0.4075, 0.6954], ["Tm", 0.6626, 0.2468, 0.826], ["Tm", 0.8338, 0.0264, 0.7406], ["Zr", 0.6079, 0.9876, 0.8008], ["O", 0.1118, 0.8821, 0.9271], ["Zr", 0.0844, 0.2193, 0.7676], ["O", 0.4213, 0.1777, 0.714], ["O", 0.7367, 0.2459, 0.5293], ["Zr", 0.3919, 0.3999, 0.5453], ["O", 0.248, 0.2837, 0.7456], ["Zr", 0.7534, 0.1886, 0.6576], ["O", 0.9968, 0.0899, 0.7094], ["O", 0.3669, 0.7687, 0.892], ["O", 0.6745, 0.3726, 0.7769], ["Tm", 0.3193, 0.5738, 0.8832], ["O", 0.5258, 0.9968, 0.5855], ["O", 0.5669, 0.8827, 0.8461], ["Tm", 0.2913, 0.397, 0.7978], ["Zr", 0.74, 0.4043, 0.5624], ["O", 0.915, 0.3835, 0.9651], ["O", 0.4009, 0.8577, 0.4915], ["O", 0.5504, 0.8193, 0.6705], ["O", 0.6682, 0.8908, 0.7555], ["O", 0.7701, 0.2321, 0.7189], ["O", 0.587, 0.0983, 0.4925], ["O", 0.7472, 0.4496, 0.8681], ["Tm", 0.9223, 0.1226, 0.8402], ["O", 0.7879, 0.2105, 0.8718], ["O", 0.0805, 0.0812, 0.9738], ["O", 0.7616, 0.0683, 0.8052], ["Zr", 0.539, 0.7585, 0.8854], ["O", 0.569, 0.144, 0.8773], ["O", 0.2435, 0.5684, 0.823], ["O", 0.7363, 0.3666, 0.6223], ["O", 0.5078, 0.7443, 0.5647], ["O", 0.9717, 0.5827, 0.5197], ["O", 0.3359, 0.6211, 0.9501], ["Zr", 0.162, 0.3179, 0.8856], ["Tm", 0.0115, 0.786, 0.6444], ["O", 0.618, 0.5654, 0.6456], ["Zr", 0.8688, 0.342, 0.9046], ["O", 0.5957, 0.2449, 0.6645], ["O", 0.9593, 0.9727, 0.8773], ["O", 0.6878, 0.5651, 0.9483], ["O", 0.9966, 0.6689, 0.8153], ["O", 0.8884, 0.8524, 0.9746], ["Tm", 0.3807, 0.8907, 0.5642], ["O", 0.9627, 0.4806, 0.883], ["O", 0.2674, 0.0404, 0.5775], ["O", 0.1281, 0.9016, 0.6821], ["O", 0.1251, 0.665, 0.9759], ["O", 0.0824, 0.1636, 0.5826], ["O", 0.2026, 0.8426, 0.555], ["Zr", 0.5208, 0.8141, 0.733], ["O", 0.3813, 0.6202, 0.6657], ["O", 0.4545, 0.5383, 0.5122], ["O", 0.6192, 0.1214, 0.9763], ["O", 0.4817, 0.3395, 0.9358], ["O", 0.3357, 0.8721, 0.9783], ["O", 0.7291, 0.7626, 0.5089], ["Tm", 0.5997, 0.523, 0.8046], ["O", 0.4524, 0.4544, 0.7743], ["O", 0.1644, 0.4598, 0.9273], ["O", 0.1534, 0.6792, 0.8912], ["O", 0.2279, 0.3882, 0.5729], ["Tm", 0.8758, 0.6935, 0.7433], ["O", 0.1541, 0.6647, 0.6562], ["O", 0.1596, 0.6028, 0.5745], ["O", 0.0334, 0.356, 0.7297], ["O", 0.5443, 0.6533, 0.7528], ["Zr", 0.5091, 0.6878, 0.625], ["O", 0.9269, 0.7194, 0.8955], ["Zr", 0.9598, 0.9863, 0.9389], ["O", 0.374, 0.2199, 0.5418], ["O", 0.8413, 0.5417, 0.5872], ["O", 0.9183, 0.1816, 0.634], ["Tm", 0.8091, 0.5526, 0.6534], ["O", 0.3545, 0.7505, 0.7326], ["O", 0.7561, 0.9691, 0.933], ["Zr", 0.776, 0.7297, 0.9359], ["Zr", 0.5686, 0.6626, 0.5147], ["Tm", 0.6586, 0.9365, 0.6253], ["Tm", 0.0521, 0.8173, 0.8609], ["O", 0.3615, 0.7946, 0.6195], ["Tm", 0.0896, 0.9389, 0.7496], ["Zr", 0.3108, 0.2904, 0.6854], ["O", 0.1508, 0.8265, 0.8003], ["O", 0.7685, 0.5967, 0.7896], ["Zr", 0.034, 0.5876, 0.924], ["O", 0.8764, 0.5143, 0.7136], ["O", 0.2397, 0.5335, 0.7438], ["Zr", 0.4013, 0.5649, 0.7273], ["O", 0.1583, 0.6618, 0.4809], ["O", 0.715, 0.7735, 0.6014], ["O", 0.2709, 0.2052, 0.9045], ["O", 0.2096, 0.0734, 0.761], ["O", 0.592, 0.7766, 0.9455], ["O", 0.1457, 0.2955, 0.8212], ["Zr", 0.2581, 0.5472, 0.6211], ["O", 0.4174, 0.5237, 0.5965], ["O", 0.7071, 0.3189, 0.9343], ["Zr", 0.7007, 0.1308, 0.9214], ["O", 0.0311, 0.8761, 0.5089], ["O", 0.9268, 0.2668, 0.7963], ["O", 0.5125, 0.5883, 0.8697], ["O", 0.052, 0.6499, 0.7329], ["O", 0.5625, 0.1521, 0.7801], ["O", 0.007, 0.2458, 0.8881], ["O", 0.3565, 0.3696, 0.4826], ["O", 0.7446, 0.0251, 0.6771], ["O", 0.4541, 0.9563, 0.7664], ["Zr", 0.6104, 0.4453, 0.9089], ["Tm", 0.0169, 0.4797, 0.5758], ["Zr", 0.2448, 0.7761, 0.9379], ["O", 0.5901, 0.6408, 0.453], ["Zr", 0.0561, 0.0836, 0.6516], ["O", 0.1589, 0.0908, 0.4968], ["O", 0.0219, 0.9577, 0.6101], ["O", 0.2033, 0.1754, 0.6551], ["Tm", 0.5719, 0.1549, 0.5562], ["O", 0.8762, 0.1472, 0.9453], ["O", 0.0045, 0.0637, 0.7872], ["O", 0.559, 0.3499, 0.5659]]}, "definitions": "The barrier for holes is the channel's valence edge less the insulator's, and that for electrons is the insulator's conduction edge less the channel's. By our own rule, the glass's valence edge passes over one filled level for every 20 anions, which in oxides usually puts it 0.2 to 0.7 eV under the highest, and with nitrogen can put it further. Its conduction edge passes over up to as many empty levels that are spread over fewer than ten atoms.", "run_times": ["r²SCAN and HSE06 on the channel's crystal in our DFT code (8 atoms): 28 s on 16 vCPUs (AMD EPYC).", "melt, quench and vibrations of the glass with PET-MAD, 6 runs (98 atoms): 2,028 to 2,115 s each on 4 vCPUs (AMD EPYC).", "r²SCAN relaxation of the glass in our DFT code, 6 runs (98 atoms): 185 to 569 s each on 16 vCPUs (AMD EPYC, Intel Xeon).", "levels of the glass in our DFT code, once with HSE06 and twice with dielectric-dependent PBE0, 6 runs (98 atoms): 231 to 616 s each on 16 vCPUs (AMD EPYC, Intel Xeon).", "melt and quench of the insulator on the channel with PET-MAD, 10 runs (240 atoms): 1,136 to 1,668 s each on 16 vCPUs (AMD EPYC).", "r²SCAN relaxation of the stack in our DFT code, 10 runs (240 atoms): 244 to 1,246 s each on 16 vCPUs (AMD EPYC, Intel Xeon)."]}